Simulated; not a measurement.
{"defect": "a dangling bond on O, backed by one Si", "passivant": "H", "place": "1.5 Å into the amorphous SiO₂ from interface 1, monolayer MoS₂ under amorphous SiO₂", "stack": "amorphous SiO₂ on monolayer MoS₂", "series": ["one dangling bond's passivants (at H177, a dangling bond on O, backed by one Si) in a stack of amorphous SiO₂ on monolayer MoS₂, by the passivant", "H on the dangling bonds in a stack of amorphous SiO₂ on monolayer MoS₂"], "model": "The clean cell has 183 atoms and is 12.7 × 11.0 Å in the plane. It repeats 6 Å of monolayer MoS₂ and 16 Å of amorphous SiO₂, with no vacuum. The periodic stack alternates unstrained monolayer MoS₂ with amorphous SiO₂, whose outermost O atoms are 14 Å apart, across van der Waals gaps. The oxide's faces have 2.9 hydroxyl groups per nm². The oxide was melted and quenched alone, between flat walls, on the learned potential NEP89, and then annealed on the learned potential PET-MAD, while a restraint kept the film from polarising along the normal. This one was chosen from 8 that r²SCAN+rVV10 relaxed, by their energies, gaps, built-in fields and odd coordinations. r²SCAN+rVV10 aged it by keeping whichever of 84 local disturbances lowered it, and relaxed its atoms and its period. It is one model of many possible local structures.", "method": "Plane-wave PAW DFT in our DFT code, with waves that fade out about a cutoff of 510 eV and end at 561, the one k-point (¼, ¼, ¼) and 0.01 eV of Gaussian smearing. The meta-GGA r²SCAN and the screened hybrid HSE06 each relaxed all the atoms, at a fixed lattice. In this stack r²SCAN has rVV10 and HSE06 has D3(BJ), and the others have no dispersion. In the model that corrects for periodic images, the sheet has its bulk crystal's permittivities over one layer's spacing, and a further 0.6 Å of vacuum, with smoothed edges, parts it from the insulator on each side. That width was fitted to the far atoms' potentials in 58 charged states of such stacks with glasses, and in five with h-BN. The learned potential PET-MAD, which knows no charge, relaxed 10 starts of the bare defect and 12 with the passivant, and proposed their forms. Rough neutral single points, and then the relaxed states' orbitals, suggested which charges could be stable with the Fermi level between about -1.6 and 3.7 eV on HSE06's scale below. No charge past ±4 was tried, nor past ±2 in a cell that differs from the clean one only by an O atom or an added H. r²SCAN relaxed the likeliest forms, and any that were built by rule, with the charge 0 or −1 when bare and 0 with the passivant. In each charge that the passivated one held, it also relaxed any new form among the lowest two that another learned potential found from those forms and 32 or more distortions. For the bare neutral, HSE06 also had three starts with the O pushed 0.45 Å aside. HSE06 relaxed the lowest of them, and further starts. Each charge's lowest state was then solved again with a free spin and a search for lower electronic states. A charge counts only if it stays at the defect, and its periodic images are removed by this study's own solution of Komsa and Pasquarello's model for layered dielectrics. The single points are only of the charges that HSE06 holds. So small a cell can't show a shallow level. A layer's band edges are calculated apart, in the same functional on a k-mesh, and lined up by the potential at its inner atoms. They are the bulk material's, and lack a thin layer's confinement, though a monolayer's are those of the lone sheet. A crystal's have r²SCAN's shift from spin–orbit coupling, which nothing else has, and a glass's lie in the tails of its bands. No energy has vibrations or temperature.", "known_errors": "Against 10 measured activation energies of H₂'s reaction with dangling bonds and of the H's loss, with zero-point terms, HSE06 was 0.35 eV off on average (16% of their size). That missed our marks, but beat predicting no change between like cases. The others' mean misses were: HISS 0.36 eV (17%), r²SCAN 0.39 eV (18%). At the Si and Ge of a channel, its barriers counted from H₂ in the gas were on average 0.33 eV too low (21%), and its energies to free an H atom 0.48 eV too high (18%). Some of the measured barriers count from H₂ dissolved in the oxide, which could move that first error by 0.1 eV (6%) either way. Those are all in Si, SiGe, SiC or SiO₂, and no other material's, passivant's or step's energy was checked. r²SCAN's anharmonic X–H stretches were on average 2.6% from 12 measured ones, some of them on free surfaces. That failed our check, as it did no better between like cases than predicting no change. Against 10 measured levels of dangling bonds at Si and SiC under SiO₂, HSE06 was 0.58 eV off on average (28% of the gap). That failed our check, as it did no better between like cases than predicting no change. On Si its +1/0 levels were on average 0.31 eV too low (28%), and its 0/−1 levels 0.13 eV too high (12%). On SiC those of a C adatom over a second-layer C, which may not be the measured centre, were 2.01 eV too high (62%). Against 46 measured levels of main-group defects in bulk crystals, placed in the middle of such stacks' channels, HSE06 gave a value for 43, and was 0.13 eV off on average (7% of the gap). That missed our marks, but beat predicting no change between like cases. Against 24 measured levels of transition metals placed likewise, HSE06 was 0.18 eV off on average (13% of the gap). That passed our check. Against 9 measured levels in insulators, which are less surely assigned, HSE06 gave a value for 7, and was 0.54 eV off on average (8% of the insulator's calculated gap), mostly too low. That missed our marks, but beat predicting no change between like cases. Against 36 measured valence offsets at insulators, HSE06 was 0.73 eV off on average (36% of their size), mostly too low. That missed our marks, but beat predicting no change between like cases. HSE06's isotropic hyperfine couplings were a median of 22% from 9 measured ones. That missed our marks, but beat predicting no change between like cases. This stack's HSE06 barrier for holes from MoS₂ into amorphous SiO₂, as a mean over its interfaces, is 1.17 eV (30%) under one laboratory's measurement. A 4×4 k-mesh moved r²SCAN's formation energies of seven defects by up to 0.03 eV (about 1%) in a stack on Si that is 12 Å wide, and a Si vacancy's by 0.18 eV (about 5%) in one of 11 Å. The search for forms had one round unless the method says two, and it can miss a lower one, above all in a glass. After one round, a harder search put some charge over 0.1 eV lower in r²SCAN in 18 of 70 random defects, by 0.55 eV on average (19% of those formation energies) and up to 1.3. After two, a third round did so in 8 of 50 others, by 0.47 eV on average (23% of those formation energies) and up to 1.0. A state with fewer than two unpaired electrons had our DFT code's light search for lower electronic states, and its standard one lowered none of 180 such states. In 139 defects, VASP's r²SCAN levels on the same structures differed by 0.02 eV on average (0.8% of the first layer's HSE06 gap). In 73 cases drawn at random, a wider search from another seed found a passivated form over 0.1 eV lower in r²SCAN for 21, by up to 3.44 eV (74% of its binding energy). In 69 cases, VASP's r²SCAN binding energy on the same structures differed by 0.03 eV on average (0.5%).", "notes": ["The passivated site is the clean stack's own, which was built round this H.", "In each charge the search preferred forms in which the passivant stays as a cap on that atom. One with other bonds can be lower.", "The lone interstitial: In HSE06's charge +1 it brings the new bond O174–H184. In HSE06's charge −1 it brings the new bond Si66–H184.", "Bare: None of the other charges that were tried gave HSE06 a deep level in that range. This cell can't show a shallow level.", "Bare: The defect may have further levels in its own layer's wider gap, since a charge whose orbital lies in the bands of monolayer MoS₂ can't be kept on it here.", "With the passivant: No other charge was run, as no form had an orbital at the defect that could take one in that range. This cell can't show a shallow level.", "With the passivant: The defect may have further levels in its own layer's wider gap, since a charge whose orbital lies in the bands of monolayer MoS₂ can't be kept on it here.", "The interstitial H that some binding energies count from isn't at the named place in every charge. In HSE06 its charge −1 lies 7.2 Å into the amorphous SiO₂."], "conventions": "Edges, levels and orbitals count from each functional's own valence edge of monolayer MoS₂, where that layer comes nearest to the bare defect, though a lone interstitial inside that layer counts from the edge at its own place. A built-in field makes that edge vary with depth, which moves any energy that changes the charge. A binding energy is what it takes to remove the passivant, and a reaction energy is negative where passivation gives energy off. An energy at an edge or at mid-gap has the Fermi level there in monolayer MoS₂, and each defect in its lowest held charge. Atoms keep their numbers in the clean stack, added ones follow those, and z runs across the layers. Each near atom is at its periodic image nearest the defect, so a bond may cross the cell's edge. An IAO charge is an atom's charge in our DFT code's intrinsic atomic orbitals.", "band_edges_eV": {"HSE06": {"monolayer MoS₂": {"valence": 0.0, "conduction": 2.12}, "amorphous SiO₂": {"valence": -2.71, "conduction": 4.76}}, "HISS": {"monolayer MoS₂": {"valence": 0.0, "conduction": 2.14}, "amorphous SiO₂": {"valence": -3.34, "conduction": 5.21}}, "TASK": {"monolayer MoS₂": {"valence": 0.0, "conduction": 1.76}, "amorphous SiO₂": {"valence": -2.32, "conduction": 6.17}}, "r²SCAN": {"monolayer MoS₂": {"valence": 0.0, "conduction": 1.73}, "amorphous SiO₂": {"valence": -2.07, "conduction": 4.17}}}, "binding_energy_eV": {"against a free H atom": {"at the valence edge": {"HSE06": 5.48, "HISS": 5.71, "r²SCAN": 5.13}, "at mid-gap": {"HSE06": 4.42, "HISS": 4.64, "r²SCAN": 4.26}, "at the conduction edge": {"HSE06": 3.36, "HISS": 3.57, "r²SCAN": 3.4}}, "against interstitial H, as found at one place 5.1 Å into the amorphous SiO₂": {"at the valence edge, where HSE06 gives that the charge +1": {"HSE06": 3.0, "r²SCAN": 2.89}, "at mid-gap, where HSE06 gives that the charge +1": {"HSE06": 3.0, "r²SCAN": 2.89}, "at the conduction edge, where HSE06 gives that the charge −1": {"HSE06": 2.54, "r²SCAN": 2.61}}}, "reaction_energy_at_mid-gap_eV": {"exchanging atoms with H₂ molecules": {"HSE06": -2.15, "HISS": -2.38, "r²SCAN": -1.93}}, "effect on the gap of monolayer MoS₂": {"bare, it has the charge −1 across the gap, as a fixed charge or an ionised acceptor; with the passivant, it is neutral across the gap": ["HSE06", "HISS", "r²SCAN"]}, "lowest_held_charges_as_the_Fermi_level_rises_through_that_gap": {"bare": {"HSE06": ["−1"], "HISS": ["−1"], "TASK": ["−1"], "r²SCAN": ["−1"]}, "passivated": {"HSE06": ["0"], "HISS": ["0"], "r²SCAN": ["0"]}}, "charge_transition_levels_eV": {"bare": "No deep level was found.", "passivated": "No deep level was found."}, "agreement_of_the_functionals": {"spread_of_the_binding_energy_at_mid-gap": "0.38 eV, or 9% of HSE06's binding energy", "all_give_the_reaction_with_the_elements_one_sign": true, "all_give_one_effect_on_the_gap": true}, "bare_at_mid-gap_in_HSE06": [{"charge": "−1", "net_spin_moment_mu_B": 0, "atoms": [{"atom": "O93", "bonds_angstrom": {"H179": 1.381, "Si60": 1.55}, "bond_angles_degrees": [133.5], "iao_charge": -0.98, "iao_charge_in_the_clean_stack": -0.85}], "new_bonds_angstrom": {"O93–H179": 1.38}, "largest_move_of_a_host_atom_angstrom": {"within 5 Å": 0.31, "beyond": 0.3}, "localised_orbitals": [{"eV": -0.39, "spin": "both", "filling": 1.0, "share_on_the_near_atoms": 0.44, "largest_shares": {"O93": 0.28, "O95": 0.04}}, {"eV": -0.35, "spin": "both", "filling": 1.0, "share_on_the_near_atoms": 0.81, "largest_shares": {"O93": 0.6}}], "included_correction_for_periodic_images_eV": 0.19}], "passivated_in_HSE06": [{"charge": "0", "net_spin_moment_mu_B": 0, "atoms": [{"atom": "O93", "bonds_angstrom": {"H177": 0.959, "Si60": 1.634}, "bond_angles_degrees": [117.0], "iao_charge": -0.85, "iao_charge_in_the_clean_stack": -0.85}, {"atom": "H177", "bonds_angstrom": {"O93": 0.959}, "iao_charge": 0.42, "iao_charge_in_the_clean_stack": 0.42}], "distances_across_the_defect_angstrom": {"O93–H177": 0.96}, "largest_move_of_a_host_atom_angstrom": {"within 5 Å": 0.01, "beyond": 0.02}, "included_correction_for_periodic_images_eV": 0.0, "near_atoms_angstrom": {"H177": [0.4, 0.03, -0.26], "O93": [-0.4, -0.03, 0.26], "Si60": [-0.61, -1.41, 1.12], "H179": [-1.25, 1.63, 0.19], "O124": [-0.47, -2.71, 0.16], "O156": [0.54, -1.54, 2.24], "O95": [-1.79, 2.43, 0.22], "O152": [-2.11, -1.35, 1.71], "S43": [-1.12, -1.14, -2.91], "S15": [0.46, 1.61, -2.9], "S13": [2.04, -1.13, -2.9], "O126": [-3.46, 0.88, 1.62], "Si87": [-3.06, 2.39, 1.21], "Si56": [1.82, -1.82, 3.18], "Si83": [-3.41, -0.57, 2.28], "Si75": [0.24, -4.11, 0.52], "O128": [2.89, -0.64, 2.92], "S46": [-2.71, 1.61, -2.91], "O149": [1.87, -3.95, 0.39]}}], "hydrogen's_vibrations_in_r²SCAN": {"charge": "0", "stretches_with_only_that_bond's_atoms_moving_per_cm": [{"bond": "O93–H177", "length_angstrom": 0.963, "with_H": {"harmonic": 3797, "anharmonic_fundamental": 3627}, "with_D": {"harmonic": 2764, "anharmonic_fundamental": 2673}}], "harmonic_modes_of_its_H_with_all_other_atoms_held_per_cm": [225, 873, 3688], "their_zero_point_energy_eV": {"H": 0.297, "D": 0.21}}, "run_times": ["r²SCAN relaxation in our DFT code, 34 runs (182 to 184 atoms): 63 to 1,549 s each on 16 vCPUs (AMD EPYC, AMD EPYC 9755, Intel Xeon, Intel Xeon 6975P-C, Intel Xeon Platinum 8488C).", "search of the defect's forms with the learned potential PET-MAD, 4 runs (182 to 184 atoms): 161 to 301 s each on 16 vCPUs (AMD EPYC, Intel Xeon).", "r²SCAN single point with a search for lower states in our DFT code, 5 runs (182 to 184 atoms): 199 to 716 s each on 16 vCPUs (AMD EPYC, AMD EPYC 9755, Intel Xeon).", "r²SCAN rough single points on the proposed forms in our DFT code, 7 runs (182 to 184 atoms): 40 to 239 s each on 16 vCPUs (AMD EPYC, Intel Xeon).", "HSE06 relaxation in our DFT code, 7 runs (182 to 184 atoms): 324 to 2,466 s each on 16 vCPUs (AMD EPYC, Intel Xeon).", "HSE06 single point with a search for lower states in our DFT code (183 atoms): 909 s on 16 vCPUs (AMD EPYC).", "HSE06 single point with a search for lower states in our DFT code (182 atoms): 33 s on one H200.", "HSE06 relaxation in our DFT code, 4 runs (182 to 183 atoms): 27 to 126 s each on one H100.", "HISS single point with a search for lower states in our DFT code (182 atoms): 55 s on one H200.", "HISS single point with a search for lower states in our DFT code (183 atoms): 1,029 s on 16 vCPUs (AMD EPYC).", "TASK single point with a search for lower states in our DFT code, 2 runs (182 to 183 atoms): 193 to 486 s each on 16 vCPUs (AMD EPYC, Intel Xeon).", "r²SCAN relaxation in our DFT code (183 atoms): 9 s on one H100.", "relaxations with a learned potential, and not DFT, 7 runs (183 to 184 atoms): 5 to 17 s each on one shared H100.", "r²SCAN single point with a search for lower states in our DFT code (183 atoms): 18 s on one H100.", "HSE06 single point with a search for lower states in our DFT code, 4 runs (183 to 184 atoms): 32 to 36 s each on one H100.", "HISS single point with a search for lower states in our DFT code (183 atoms): 57 s on one H100.", "r²SCAN displacements of hydrogen in our DFT code (183 atoms): 523 s on 16 vCPUs (Intel Xeon)."]}